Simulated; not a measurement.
{"formula": "Mg30CoCrO32", "space_group": "P4/mmm", "property": "effective masses", "method": {"name": "r²SCAN+U without spin–orbit coupling or phonons, as the bare bands' conductivity masses, averaged over each edge's carriers at 300 K", "program": "The DFT code and BoltzTraP2 26.3.1"}, "notes": ["A carrier's mass is the harmonic mean over directions.", "The distance to the next band is the least at one k-point, among the states within 0.1 eV of the edge.", "A density-of-states mass is that of one band with both spins which would hold as many carriers.", "The moments are held in their order, which a real crystal may have lost at 300 K. Another order, even of nearly the same energy, can halve or double a heavy mass.", "Values are capped at 50 mₑ. A heavier mass is only rough, and the interpolation's noise can make it far too light.", "The calculated cell is nearly 32 copies of a smaller one. That folds the bands, so the next band can be the same one, brought from another wavevector.", "These masses can depend strongly on the U, and with the same U two codes differed by a quarter in one of our tests. Real carriers in such a crystal may hop as small polarons, which are left out.", "The remaining notes are on the crystal's structure and ground state.", "In our tests on oxides, the gap in r²SCAN with a U missed measured ones by 0.5 eV on average, and was about as often too wide as too narrow.", "r²SCAN+U can choose the wrong magnetic order, or give one to a crystal that really has none."], "caution": "Some of these results are doubtful; see the notes after them.", "values": {"electron_mass_mₑ": 45, "electron_masses_by_direction_mₑ": {"in the ab plane": 30, "along c": "over 50"}, "electron_density_of_states_mass_mₑ": 12, "effective_density_of_conduction_states_at_300_K_per_cm3": 1.1e+21, "distance_to_the_next_conduction_band_of_its_spin_eV": 0.26, "distance_to_the_conduction_bottom_of_the_other_spin_eV": 0.78, "hole_mass_mₑ": "over 50", "hole_masses_by_direction_mₑ": {"in the ab plane": "over 50", "along c": "over 50"}, "hole_density_of_states_mass_mₑ": 15, "effective_density_of_valence_states_at_300_K_per_cm3": 1.4e+21, "distance_to_the_next_valence_band_of_its_spin_eV": 0.07, "distance_to_the_valence_top_of_the_other_spin_eV": 0.72}, "structure": {"cell": {"a": 8.41, "c": 8.424}, "sites": [["Mg", "1a", 0, 0, 0], ["Mg", "1b", 0, 0, 0.5], ["Mg", "2e", 0, 0.5, 0.5], ["Mg", "2f", 0, 0.5, 0], ["Mg", "4j", 0.252, 0.252, 0], ["Mg", "4k", 0.2492, 0.2492, 0.5], ["Mg", "8s", 0.2503, 0, 0.2488], ["Mg", "8t", 0.2511, 0.5, 0.2452], ["Co", "1c", 0.5, 0.5, 0], ["Cr", "1d", 0.5, 0.5, 0.5], ["O", "2g", 0, 0, 0.2514], ["O", "2h", 0.5, 0.5, 0.2657], ["O", "4i", 0, 0.5, 0.2538], ["O", "4l", 0.2488, 0, 0], ["O", "4m", 0.2512, 0, 0.5], ["O", "4n", 0.2391, 0.5, 0], ["O", "4o", 0.2567, 0.5, 0.5], ["O", "8r", 0.2507, 0.2507, 0.2507]], "relaxed_in": "r²SCAN+U (U = 2.3 eV on Co and 1 eV on Cr)", "starting_structure": "a calculated one from the Materials Project"}, "ground_state": {"method": "r²SCAN+U", "program": "dft", "energy_above_hull_meV_per_atom": 25, "magnetic_order": "ferromagnetic", "kind_of_order_is_decided_in_this_method": false}, "notes_on_the_results": {"notes": ["Electrons: 30.1 mₑ in the ab plane and 8000 along c, with a harmonic mean of 45.0. Their density-of-states mass, that of one band with both spins which would hold as many carriers as all their valleys do, is 12.3 mₑ. At the edge's own wavevector, the next band of its spin lies 0.45 eV higher. Among the states within 0.1 eV of the edge, that vertical distance falls to about 0.26 eV. The other spin's edge lies about 0.78 eV higher.", "Holes: 320 mₑ in the ab plane and 380 along c, with a harmonic mean of 340. Their density-of-states mass, that of one band with both spins which would hold as many carriers as all their valleys do, is 14.6 mₑ. At the edge's own wavevector, the next band of its spin lies 0.09 eV lower. Among the states within 0.1 eV of the edge, that vertical distance falls to about 0.07 eV. The other spin's edge lies about 0.72 eV lower.", "The remaining notes are on the crystal's structure and ground state.", "The lowest calculated mixture of competing phases rests on the fitted energy of Co, with which that metal's compounds are usually off by 0.1 eV for each of its atoms, and seldom by over 0.3. Alloys and other metal-rich compounds of Co are left out in r²SCAN+U, and one of them might lower the mixture.", "The magnetic order is undecided, since the lowest states are too close to rank with confidence."], "on_the_method": {"known_error": "We have no test on magnets or on bands as narrow as its electrons' and holes', whose masses depend strongly on the functional and the U, and whose real carriers often hop as small polarons."}}, "run_times": {"this_property": ["r²SCAN+U single point with band energies, 7 runs (64 atoms, 96 k-points, spin-polarised): from 44 s (bands at 1 k-point) to 6.5 min (bands at 160 k-points) on 16 vCPUs (Intel Xeon), summing to 23 min.", "BoltzTraP2, band interpolation and Boltzmann transport (64 atoms, 5 bands, 46 irreducible k-points): 2 s on 4 vCPUs (AMD EPYC).", "Together these used 6.1 vCPU-hours."]}}